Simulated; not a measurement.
{"formula": "YOI", "space_group": "P4/nmm", "property": "one free layer's structure and bands, and the energy to peel it off the crystal", "method": {"name": "r²SCAN+rVV10, with HSE06 for the gap that is marked so", "program": "dft", "known_error": "In our tests its exfoliation energies lay within the wide scatter of measurements for three crystals and 35% under the one measurement for a fourth, the gaps of 11 monolayers were on average a fifth narrower than tunnelling spectra give on a substrate (which itself narrows them), and the ionisation energies of three dichalcogenides were within 0.15 eV of the usual values on a substrate, so that with the narrow gaps their affinities came out 0.4 to 0.6 eV too large, while wide-gap BN's ionisation energy was 1.5 eV too small. Those tests were all without HSE06."}, "notes": ["The layer's other figures leave out spin–orbit coupling.", "The shortest contact between the crystal's layers is I–I.", "The layer was relaxed with about 14 Å of vacuum between its images, keeping its symmetry, and wasn't tested for distortions or unstable vibrations. Its cell is converged to about 0.3% by its stress, with any steps made between relaxations in fixed cells.", "The space group and the ground state are the bulk crystal's, as are the sizes of the errors in the later notes, though their warnings about the method hold for the layer too.", "The remaining notes are on the crystal's structure and ground state.", "The gap in r²SCAN+rVV10 is typically 20 to 30% too narrow, by our tests.", "With spin–orbit coupling a gap in r²SCAN+rVV10 is usually too narrow, so it needn't be nearer the real one than the gap without."], "caution": "Some of these results are doubtful; see the notes after them.", "values": {"exfoliation_energy_meV_per_Å2": 16.2, "exfoliation_energy_meV_per_atom": 42, "layer_band_gap_eV": 3.97, "layer_gap_is_direct": false, "layer_least_direct_gap_eV": 4.49, "layer_valence_top_at": "a point 0.8 of the way from Γ to X", "layer_conduction_bottom_at": "a point 0.8 of the way from Γ to M", "layer_band_gap_hse06_eV": 4.56, "layer_band_gap_with_spin_orbit_eV": 3.83, "layer_ionisation_energy_eV": 6.6, "layer_electron_affinity_eV": 2.63, "layer_magnetic_order": "none", "layer_thickness_between_outermost_nuclei_Å": 5.97, "layer_strain_when_freed_percent": 0.0, "layer_spacing_in_the_crystal_Å": 9.2, "shortest_contact_between_layers_Å": 4.26}, "structure": {"free_layer": {"layer_group_in_its_standard_setting": "p4/nmm", "cell": {"a": 3.922, "b": 3.922, "gamma": 90.0}, "columns": ["element", "x", "y", "height_Å"], "atoms": [["Y", 0.5, 0.5, -1.086], ["Y", 0.0, 0.0, 1.086], ["O", 0.0, 0.5, 0.0], ["O", 0.5, 0.0, 0.0], ["I", 0.0, 0.0, -2.986], ["I", 0.5, 0.5, 2.986]], "relaxed_in": "r²SCAN+rVV10"}, "bulk_crystal": {"origin_choice": 2, "cell": {"a": 3.922, "c": 9.196}, "sites": [["Y", "2c", 0.25, 0.25, 0.118], ["O", "2a", 0.75, 0.25, 0], ["I", "2c", 0.25, 0.25, 0.6762]], "relaxed_in": "r²SCAN+rVV10", "starting_structure": "a calculated one from the Materials Project"}}, "ground_state": {"method": "r²SCAN+rVV10", "program": "dft", "energy_above_hull_meV_per_atom": 0, "magnetic_order": "none"}, "notes_on_the_results": {"notes": ["Where the edges lie is less sure than the gap, since other valleys may come close.", "In HSE06, by the DFT code, at the same positions and without spin–orbit coupling, the layer's gap is 4.56 eV, indirect by 0.46 eV. The crystal's gap in HSE06 is 4.43 eV.", "In the DFT code's r²SCAN+rVV10, the layer's gap is 3.83 eV with spin–orbit coupling and 3.97 eV without.", "The remaining notes are on the crystal's structure and ground state.", "Learned potentials relaxed some other structures of this formula and put them higher, and DFT didn't calculate them, so one may still be lower."]}, "run_times": {"this_property": ["r²SCAN+rVV10 single point, 5 runs (6 atoms): from 4 s (108 k-points) to 7 s (36 k-points, cell with vacuum) on 4 vCPUs (AMD EPYC), summing to 28 s.", "r²SCAN+rVV10 relaxation in a fixed cell, 2 runs (6 atoms, 36 k-points, cell with vacuum, 4 steps): 7 to 8 s each on 4 vCPUs (AMD EPYC).", "r²SCAN+rVV10 single point with band energies, 4 runs (6 atoms, cell with vacuum): from 6 s (32 k-points, bands at 23 k-points) to 14 s (36 k-points, bands at 49 k-points) on 4 vCPUs (AMD EPYC), summing to 37 s.", "HSE06 single point with band energies, 2 runs (6 atoms): 8 s (25 k-points, bands at 3 k-points, cell with vacuum) and 8 s (36 k-points, bands at 1 k-point) on 16 vCPUs (AMD EPYC).", "r²SCAN+rVV10+SOC single point with band energies, 2 runs (6 atoms, 25 k-points, cell with vacuum): 7 s (bands at 12 k-points) and 8 s (with a search for the band edges over many further k-points) on 16 vCPUs (AMD EPYC).", "Together these used 14 vCPU-minutes."]}}